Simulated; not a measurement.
{"step": "IrCl(CO)3* + O* → IrCl(CO)2* + CO2*", "covered_by": "O*, 8 in the cell, or 7.8 a nm²", "face": "Ir(111)", "about": "Part of a network of reactions for the thermal atomic layer deposition of Ir on itself. The slab was cut from the crystal at rev-vdW-DF2's lattice (a = 3.859 Å), and is 11.1 Å thick, with its lowest 67% of atoms held. In rev-vdW-DF2's tests of this slab with Cl, CO and an adatom, a finer k-mesh than the energies' moved an energy of adsorption by up to 0.02 eV (1.0%), a wider cell (where the site was the same) by 0.05 eV (2.3%), and more held layers by 0.06 eV (2.9%), where the percentages are of those energies' mean size.", "method": "Plane-wave PAW DFT in our DFT code. rev-vdW-DF2 made the structures and vibrations, from starts that learned potentials proposed, and r²SCAN+rVV10, optB88-vdW and RPBE are single points on those structures. optB88-vdW is close kin to rev-vdW-DF2, so their agreement shows little. RPBE has no dispersion, so it binds large fragments too weakly, to the slab and to each other. A star marks what is adsorbed. Energies are electronic, with no zero-point energy unless they say so. PET-MAD ran with D3 dispersion. The slab is Ir96, with its lowest 64 atoms held, in a cell of 1.03 nm² by 30 Å, with a dipole correction. Its k-mesh is 2×2 shifted for structures and 3×3 shifted for energies, which are extrapolated from a Gaussian smearing of 0.2 eV. Each energy had a search for lower electronic states. rev-vdW-DF2's also tested for a magnet, and the other methods have spin only where it found one. In a bond or a structure the slab's atoms are marked (s) and the layer's (l), and z is from the slab's highest atom under the layer alone. Atoms count as bonded within 1.22 times the sum of their covalent radii plus 0.1 Å, and hollows of different stacking aren't told apart. Wavenumbers are with the slab held still, so by the reduced mass the stretch of a bond to one of its atoms is too low, by up to about half where that atom is much the lighter. The layer is held still too, so the stretch of a heavy atom's bond to one of its light atoms can be several times too low. The layer's copies are spectators, and whatever the equation names is added to them. Every structure has that same count, which stay whole on the slab but are arranged anew, and its energy is taken against the layer alone, as its own search arranged it, which needn't be the lowest way. What is added can squeeze the spectators into the rest of a small cell, which can cost more than on a wide face at this coverage. Only a metal atom that is added, bare or in a complex, may bond to spectators, and not if one of its ligands is their like. Any other bond to one counts as another species, and so as another step. Whether such a layer would form, or last at a process's temperature, isn't tested here. Each reactant and product is at its lowest found, in a cell of its own with the whole layer. But IrCl(CO)3* was sought by landing the free molecule, so a lower form may lie behind a barrier. A path may pass through such a form, and the values still count from the given one.", "the_layer_alone_in_rev-vdW-DF2": {"copies_by_their_bonds": {"O to 3 Ir": 8}}, "search": "The learned potential PET-MAD began 18 scans and 40 guesses with the bonds half made, tried tops in 160 further arrangements of the spectators, and refined the lowest. DFT tried 2 of its lowest paths, and a lower one may exist. Moves between sites, of the spectators too, are taken to be faster than the step.", "known_errors": ["Against 15 barriers of small molecules on Ru, Rh, Ir and NiAl, derived from measurements (three are those of functionals that match molecular beams, one of them RPBE), the mean absolute error was 0.41 eV (46% of the mean size) in rev-vdW-DF2, 0.50 (55%) in r²SCAN+rVV10, 0.35 (39%) in optB88-vdW and 0.16 (18%) in RPBE. On average rev-vdW-DF2 put the 7 from the gas 0.56 eV (77%) too low, the 5 splittings on the surface 0.29 eV (31%) too low and the 3 recombinations 0.28 eV (22%) too high. In rev-vdW-DF2, 29 differences between them of over 0.2 eV (0.87 on average) were 58% off, and 86% had the right sign. So rev-vdW-DF2 missed our pass mark (0.2 eV and 25%, with differences under 50% off and 85% right in sign). RPBE met it. Trends between faces are barely tested. No measured case had a halogen, a precursor or a large ligand, or was on Mo or a silicide.", "In all 26 whole reactions that were checked against tabulated enthalpies (of metal halides, carbonyls and RuO₄), all four methods put the way from the gaseous precursor to the film too far uphill, by a mean 1.6 to 1.9 eV a molecule (47% to 57% of the mean size). Their spread doesn't show this error, and how it's shared among the steps is unknown.", "That check is of clean faces. Among spectators only two values were checked, water's binding among O on Ru and CO's barrier to burning among O on Rh (with 0.44 of a layer, against the measured 0.5), and the mean absolute error was 0.18 eV (20% of the mean size) in rev-vdW-DF2, 0.33 (37%) in r²SCAN+rVV10, 0.18 (21%) in optB88-vdW and 0.27 (30%) in RPBE. These are too few for a pass.", "A lower arrangement may exist. A fragment that is no step's reactant has seldom had such a start.", "Of 161 random states and tops on covered faces, a search twice as long from another seed found one lower by over 0.1 eV for 29 (18%), by 1.12 eV at most, and only a higher one for 25. It found one for 1 of the 2 that had none.", "In 14 random cases with no spin in the narrower cells, VASP's r²SCAN+rVV10 gave the saddles' heights over their two ends within 0.008 eV of this program's on average (1.0% of their mean size), and 0.04 eV at worst."], "outcome": "The top is a saddle that was converged on DFT's forces, with a negative curvature along its mode. DFT relaxations from its two sides gave the structures before and after it. Those could stop at 0.05 eV/Å, so either may be a shelf and no true minimum. It's the highest point of a path of several stages, not all of which DFT followed.", "top_above_the_reactants_eV": {"covered": {"rev-vdW-DF2": 1.16, "r²SCAN+rVV10": 1.25, "optB88-vdW": 1.11, "RPBE": 1.14, "range": "0.14 eV, 12% of their mean size (0.14 eV without RPBE)"}, "clean": {"rev-vdW-DF2": 1.19, "r²SCAN+rVV10": 1.29, "optB88-vdW": 1.19, "RPBE": 1.26}}, "rates": {"about": "By transition-state theory, at kT/h over the highest in free energy of the top and the two sides, with no tunnelling, diffusion or count of equivalent paths. Where two fragments meet, a constant is per site, and is to be multiplied by both coverages. The adsorbate's atoms vibrate harmonically on a rigid slab, with imaginary modes and those under 50 cm⁻¹ raised to that, which understates the entropy of what is loosely bound. They leave out the layer's own vibrations and the entropy of its arrangements. The products apart have no energy here, so no rise to them is counted.", "°C": [200, 300, 400], "forward": {"rev-vdW-DF2_zero_point_change_to_the_top_eV": -0.03, "rev-vdW-DF2_prefactor_over_the_top_at_300_°C_per_s": "1.2e+13", "log10_rate_constant_per_s": {"rev-vdW-DF2": [1.0, 3.2, 4.7], "r²SCAN+rVV10": [0.0, 2.3, 4.0], "optB88-vdW": [1.5, 3.6, 5.0], "RPBE": [1.2, 3.3, 4.8], "range": [1.5, 1.3, 1.0], "range_without_RPBE": [1.5, 1.3, 1.0]}}}, "in_rev-vdW-DF2": {"apart": {"IrCl(CO)3*": "Ir to 3 Ir; C to 1 Ir; Cl to 1 Ir", "O*": "O to 3 Ir"}, "along_the_path": {"before": {"eV_against_the_top_on_the_structures_mesh": -0.34, "parting_Ir1–C2_Å": 1.89, "forming_C2–O9_Å": 2.58, "bonded": "Ir to 2 Ir; Cl to 1 Ir; O to 3 Ir"}, "top": {"eV_against_the_top_on_the_structures_mesh": 0.0, "parting_Ir1–C2_Å": 1.99, "forming_C2–O9_Å": 1.77, "bonded": "Ir to 2 Ir; Cl to 1 Ir; O to 3 Ir"}, "after": {"eV_against_the_top_on_the_structures_mesh": -0.71, "parting_Ir1–C2_Å": 2.07, "forming_C2–O9_Å": 1.32, "bonded": "Ir to 2 Ir; Cl to 1 Ir; O to 1 Ir"}}, "at_the_top": {"bonds_to_the_slab_Å": {"Ir1–Ir(s)": [2.68, 2.77], "Cl8–Ir(s)": [2.39], "O9–Ir(s)": [2.09, 2.11, 2.29]}, "own_bonds_Å": {"Ir1–C2": 1.99, "C2–O3": 1.17, "Ir1–C4": 1.94, "C4–O5": 1.14, "Ir1–C6": 1.91, "C6–O7": 1.15, "Ir1–Cl8": 2.48, "C2–O9": 1.77}, "bader_charge_e": -0.48, "bader_charges_e": {"Ir1": 0.67, "C2": 1.1, "O3": -1.08, "C4": 1.05, "O5": -1.06, "C6": 1.03, "O7": -1.06, "Cl8": -0.34, "O9": -0.77}, "work_function_eV": {"the_layer_alone": 6.22, "with_it": 5.75}, "wavenumbers_cm-1": "331i 41 47 57 68 74 80 90 123 129 208 236 257 335 350 376 390 409 413 430 461 479 535 621 1879 2033 2077", "to_the_nearest_spectators_Å": ["O9–O(l) 2.79", "O9–O(l) 2.94", "Ir1–O(l) 3.18"], "structure_Å": "Ir1 0.00 0.00 2.36; C2 -1.69 1.03 2.58; O3 -2.14 1.85 3.28; C4 0.78 1.15 3.71; O5 1.28 1.81 4.50; C6 -0.75 -1.48 3.31; O7 -1.20 -2.36 3.88; Cl8 2.21 -1.11 2.31; O9 -2.93 0.54 1.42; Ir(s) -0.42 -1.00 -0.09; Ir(s) 0.89 1.25 0.06; Ir(s) 2.29 -1.02 -0.07; Ir(s) -1.81 1.36 -0.16; Ir(s) -3.07 -0.98 -0.01; Ir(s) -4.49 1.42 -0.02; O(l) -4.51 -1.76 1.22; O(l) -5.87 0.57 1.24; O(l) 0.87 2.86 1.28"}}, "doubts": ["Some of these results are doubtful; see the notes after them."], "notes_on_the_results": {"doubts": ["On PET-MAD 22 of 64 starts of IrCl(CO)3* on the clean face broke up, so it may split as it lands. Its state is only the lowest that stayed whole.", "Past the top the new bond has formed, but the products are still joined. DFT didn't follow the rest of the way, so the barrier may be too low.", "On the clean face, past the top the new bond has formed, but the products are still joined. DFT didn't follow the rest of the way, so the barrier may be too low."]}, "run_times": ["a search for a fragment's layers with the learned potential PET-MAD (114 atoms): 1,346 s on 16 vCPUs (AMD EPYC).", "anneals by molecular dynamics, and relaxations with a learned potential, and not DFT (104 atoms): 141 s on one shared H100.", "relaxations with a learned potential, and not DFT (104 atoms): 1 s on one shared H100.", "rev-vdW-DF2 relaxation of a slab in our DFT code, 5 runs (104 atoms): 69 to 109 s each on 16 vCPUs (AMD EPYC).", "rev-vdW-DF2 single point on a slab in our DFT code, with a search for lower electronic states, 4 runs (104 to 113 atoms): 49 to 964 s each on 16 vCPUs (AMD EPYC, Intel Xeon).", "a search for a fragment's poses with the learned potential PET-MAD (104 atoms): 757 s on 16 vCPUs (AMD EPYC).", "a search for a step's saddles with the learned potential PET-MAD, 2 runs (105 to 113 atoms): 2,628 to 3,530 s each on 16 vCPUs (AMD EPYC, Intel Xeon).", "a search for a fragment's poses among spectators with the learned potential PET-MAD (112 atoms): 1,007 s on 16 vCPUs (Intel Xeon).", "rev-vdW-DF2 search for a saddle and its ends in our DFT code, with the learned potential PET-MAD choosing the steps (113 atoms): 2,263 s on 16 vCPUs (Intel Xeon).", "r²SCAN+rVV10 single point on a slab in our DFT code, with a search for lower electronic states, 2 runs (104 to 113 atoms): 360 to 575 s each on 16 vCPUs (Intel Xeon).", "optB88-vdW single point on a slab in our DFT code, with a search for lower electronic states, 2 runs (104 to 113 atoms): 95 to 115 s each on 16 vCPUs (AMD EPYC).", "RPBE single point on a slab in our DFT code, with a search for lower electronic states, 2 runs (104 to 113 atoms): 72 to 109 s each on 16 vCPUs (AMD EPYC, Intel Xeon).", "rev-vdW-DF2 force constants of an adsorbate by finite differences in our DFT code, 2 runs (113 atoms): 993 to 1,926 s each on 16 vCPUs (Intel Xeon)."]}